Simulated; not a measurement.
{"pair": "Si–P", "atomic_numbers": [14, 15], "series": ["Short-range repulsion between Si and another atom", "Short-range repulsion between P and another atom"], "about": "The energy of two neutral atoms as they're pushed together, over that of the separate atoms in the same method. It sets how an ion scatters and slows in plasma etching, sputtering and implantation. Each value is that of the lowest electronic state found with the nuclei at rest. A real collision can be too fast to stay in that state, and can eject electrons, and in a solid the neighbours change the last few eV.", "method": "All-electron calculations in PySCF, spin-unrestricted, with scalar relativity (spin-free X2C), Gaussian nuclei, density fitting and no spin–orbit coupling. The basis is Dyall's uncontracted all-electron triple-zeta one, to which we added even-tempered diffuse functions, and d and f functions in its gaps. It has no counterpoise correction. Of the functionals, r²SCAN is the main one, and only ωB97M-V has a term for dispersion.", "search": "At each distance r²SCAN searched the spins and the numbers of filled σ, π, δ and φ orbitals, in the like double-zeta basis, with real orbitals and the symmetry C2v. It moved one electron at a time, tried the neighbouring distances' configurations and orbitals, and tried opposite spins on the two atoms. The other methods ranked up to twelve of its configurations within 2 eV of its lowest, in that basis. Its own lowest few and each of theirs were then run in the triple-zeta basis, where each method gives its lowest. They all start from r²SCAN's orbitals, so they can miss a state that it puts higher or lacks, as where Hartree–Fock would part the two spins further, or slide into another of the same symmetry. No solution's stability was tested, so one may be a saddle point, and too high. For each free atom, up to eight within 2 eV were run in every method. A d-block atom was also run from every high-spin filling of its s and d orbitals, and of their hybrids. Under about 100 eV, Hartree–Fock then made a like search of its own for the pair, and gives the lower of its two results. MP2 and CCSD(T) weren't run on that search's states.", "correlated_methods": "CCSD(T) is unrestricted MP2 in the triple-zeta basis, plus the difference between CCSD(T) and MP2 in the double-zeta one, without its highest empty orbitals. For the pair it's the lowest over the configurations that are lowest in r²SCAN, ωB97M-V or MP2. A run with an amplitude over 0.6 has broken down, and isn't counted, for the pair or for an atom. CCSD(T) also needs the same Hartree–Fock determinant in both bases. So under 100 eV it isn't given where a jump in the difference between their MP2 correlation energies suggests otherwise, as at about 0.2% of points. MP2 and CCSD(T) correlate all 29 electrons.", "formulas": "ZBL, Kr–C and Molière aren't calculations of this pair. They're the general screened Coulomb formulas that simulators of sputtering and implantation use, with the last two on Firsov's screening length, as in SDTrimSP's manual (Mutzke et al., report IPP 2019-02).", "numerical_checks": "A sample of 89 pairs was searched again, about twice as widely. Atoms with open d shells are the hardest to search, and there is one such atom in 39 of those pairs, and two in 14. Of the sample's 1845 distances, the second search was over 0.05 eV lower at 5 (at worst by 0.08 eV, for Mg–La at 2.2 Å, or 4% of its energy of 2.11 eV), and the first at 4 (at worst by 0.12 eV, for Br–Zr at 2 Å, or 7.1% of its energy of -1.67 eV). At 24 test geometries of 12 pairs, a much finer grid, exact integrals on the same density, and dropping fewer nearly dependent functions each moved r²SCAN's repulsion by at most 0.004 eV, and at most 0.7%.", "lab_check": "This sort of pair hasn't been checked against measurements, which we have only for pairs of noble gases. Pairs of noble gases missed our check against 26 curves of 14 pairs, which were fitted to the scattering of fast beams between 1954 and 1974, and mostly come from one review (Leonas, Sov. Phys. Usp. 15, 266 (1973)). At the middles of those curves, from 0.4 to 78 eV, r²SCAN's closest approach is off by a mean 5.4% (the mark was 5%, the signed mean is +3.7% and the worst 13%), CCSD(T)'s by 5.4% and the ZBL formula's by 9.7%. In its changes between pairs, of a mean 0.61 Å, r²SCAN is off by 21% (the mark was a third), with the right sign in 219 of the 222 over 0.1 Å.", "free_atoms_in_r²SCAN": {"Si": {"spin": 2, "highest_filled_level_eV": -4.9}, "P": {"spin": 3, "highest_filled_level_eV": -6.68}}, "energies_eV": [{"distance_Å": 0.125, "r²SCAN": 10663.8, "LDA": 10648.3, "PBE0": 10663.0, "ωB97M-V": 10666.6, "Hartree–Fock": 10679.6, "MP2": 10666.8, "CCSD(T)": 10668.9, "ZBL": 10166.7, "Kr–C": 10524.1, "Molière": 10069.6}, {"distance_Å": 0.15, "r²SCAN": 7827.9, "LDA": 7813.3, "PBE0": 7827.2, "ωB97M-V": 7830.7, "Hartree–Fock": 7842.8, "MP2": 7831.3, "CCSD(T)": 7833.1, "ZBL": 7402.7, "Kr–C": 7694.1, "Molière": 7372.5}, {"distance_Å": 0.2, "r²SCAN": 4563.3, "LDA": 4551.1, "PBE0": 4562.3, "ωB97M-V": 4565.2, "Hartree–Fock": 4574.5, "MP2": 4565.3, "CCSD(T)": 4566.6, "ZBL": 4310.7, "Kr–C": 4538.5, "Molière": 4368.7}, {"distance_Å": 0.25, "r²SCAN": 2867.3, "LDA": 2856.9, "PBE0": 2866.2, "ωB97M-V": 2868.4, "Hartree–Fock": 2875.8, "MP2": 2868.0, "CCSD(T)": 2868.9, "ZBL": 2723.1, "Kr–C": 2916.4, "Molière": 2836.3}, {"distance_Å": 0.3, "r²SCAN": 1924.2, "LDA": 1915.1, "PBE0": 1923.0, "ωB97M-V": 1924.9, "Hartree–Fock": 1930.6, "MP2": 1924.5, "CCSD(T)": 1925.2, "ZBL": 1816.2, "Kr–C": 1981.0, "Molière": 1960.5}, {"distance_Å": 0.35, "r²SCAN": 1370.2, "LDA": 1361.7, "PBE0": 1369.0, "ωB97M-V": 1370.6, "Hartree–Fock": 1376.4, "MP2": 1370.5, "CCSD(T)": 1371.2, "ZBL": 1260.7, "Kr–C": 1399.1, "Molière": 1418.0}, {"distance_Å": 0.4, "r²SCAN": 1031.2, "LDA": 1023.0, "PBE0": 1030.0, "ωB97M-V": 1031.3, "Hartree–Fock": 1037.7, "MP2": 1031.7, "CCSD(T)": 1032.2, "ZBL": 902.7, "Kr–C": 1017.3, "Molière": 1060.7}, {"distance_Å": 0.45, "r²SCAN": 779.1, "LDA": 772.3, "PBE0": 778.1, "ωB97M-V": 778.9, "Hartree–Fock": 785.6, "MP2": 779.3, "CCSD(T)": 780.0, "ZBL": 662.9, "Kr–C": 756.7, "Molière": 813.7}, {"distance_Å": 0.5, "r²SCAN": 573.8, "LDA": 568.3, "PBE0": 573.1, "ωB97M-V": 573.7, "Hartree–Fock": 578.7, "MP2": 573.5, "CCSD(T)": 574.0, "ZBL": 497.0, "Kr–C": 573.5, "Molière": 636.4}, {"distance_Å": 0.6, "r²SCAN": 324.8, "LDA": 321.0, "PBE0": 324.6, "ωB97M-V": 324.8, "Hartree–Fock": 328.6, "MP2": 324.3, "CCSD(T)": 324.8, "ZBL": 293.6, "Kr–C": 344.4, "Molière": 406.0}, {"distance_Å": 0.7, "r²SCAN": 196.3, "LDA": 193.3, "PBE0": 196.3, "ωB97M-V": 196.4, "Hartree–Fock": 199.7, "MP2": 196.0, "CCSD(T)": 196.4, "ZBL": 182.6, "Kr–C": 216.8, "Molière": 269.0}, {"distance_Å": 0.8, "r²SCAN": 125.4, "LDA": 123.0, "PBE0": 125.5, "ωB97M-V": 125.5, "Hartree–Fock": 128.6, "MP2": 125.3, "CCSD(T)": 125.7, "ZBL": 117.9, "Kr–C": 141.6, "Molière": 182.9}, {"distance_Å": 0.9, "r²SCAN": 83.39, "LDA": 81.24, "PBE0": 83.42, "ωB97M-V": 83.36, "Hartree–Fock": 86.37, "MP2": 83.41, "CCSD(T)": 83.71, "ZBL": 78.46, "Kr–C": 95.19, "Molière": 126.6}, {"distance_Å": 1.0, "r²SCAN": 56.48, "LDA": 54.6, "PBE0": 56.5, "ωB97M-V": 56.37, "Hartree–Fock": 59.33, "MP2": 56.56, "CCSD(T)": 56.84, "ZBL": 53.44, "Kr–C": 65.53, "Molière": 88.85}, {"distance_Å": 1.1, "r²SCAN": 37.86, "LDA": 36.16, "PBE0": 37.87, "ωB97M-V": 37.71, "Hartree–Fock": 40.64, "MP2": 37.97, "CCSD(T)": 38.23, "ZBL": 37.11, "Kr–C": 45.97, "Molière": 63.01}, {"distance_Å": 1.2, "r²SCAN": 24.32, "LDA": 22.73, "PBE0": 24.31, "ωB97M-V": 24.14, "Hartree–Fock": 27.05, "MP2": 24.41, "CCSD(T)": 24.66, "ZBL": 26.2, "Kr–C": 32.75, "Molière": 45.07}, {"distance_Å": 1.3, "r²SCAN": 14.44, "LDA": 12.97, "PBE0": 14.44, "ωB97M-V": 14.27, "Hartree–Fock": 17.14, "MP2": 14.54, "CCSD(T)": 14.77, "ZBL": 18.77, "Kr–C": 23.62, "Molière": 32.47}, {"distance_Å": 1.4, "r²SCAN": 7.465, "LDA": 6.12, "PBE0": 7.495, "ωB97M-V": 7.342, "Hartree–Fock": 10.14, "MP2": 7.591, "CCSD(T)": 7.81, "ZBL": 13.63, "Kr–C": 17.21, "Molière": 23.53}, {"distance_Å": 1.5, "r²SCAN": 2.746, "LDA": 1.509, "PBE0": 2.809, "ωB97M-V": 2.675, "Hartree–Fock": 5.422, "MP2": 2.903, "CCSD(T)": 3.103, "ZBL": 10.01, "Kr–C": 12.64, "Molière": 17.14}, {"distance_Å": 1.6, "r²SCAN": -0.297, "LDA": -1.453, "PBE0": -0.207, "ωB97M-V": -0.323, "Hartree–Fock": 2.39, "MP2": -0.125, "CCSD(T)": 0.061, "ZBL": 7.438, "Kr–C": 9.351, "Molière": 12.54}, {"distance_Å": 1.8, "r²SCAN": -3.156, "LDA": -4.221, "PBE0": -3.031, "ωB97M-V": -3.111, "Hartree–Fock": -0.431, "MP2": -2.983, "CCSD(T)": -2.821, "ZBL": 4.231, "Kr–C": 5.201, "Molière": 6.791}], "closest_approach": {"about": "The turning point of a head-on collision with that energy in the centre-of-mass frame, by interpolating each method's energies.", "values": [{"energy_eV": 1, "distance_Å": {"r²SCAN": 1.551, "LDA": 1.514, "PBE0": 1.553, "ωB97M-V": 1.549, "Hartree–Fock": 1.665, "MP2": 1.556, "CCSD(T)": 1.563, "ZBL": 2.377, "Kr–C": 2.39, "Molière": 2.449}, "formulas'_errors_in_%_of_r²SCAN's_distance": {"ZBL": 53.3, "Kr–C": 54.1, "Molière": 57.9}, "of_the_methods_but_Hartree–Fock": {"spread_in_%_of_r²SCAN's_distance": 3.2, "against_ZBL": "all stop the atoms closer together"}}, {"energy_eV": 3, "distance_Å": {"r²SCAN": 1.493, "LDA": 1.463, "PBE0": 1.495, "ωB97M-V": 1.491, "Hartree–Fock": 1.577, "MP2": 1.497, "CCSD(T)": 1.503, "ZBL": 1.929, "Kr–C": 1.993, "Molière": 2.073}, "formulas'_errors_in_%_of_r²SCAN's_distance": {"ZBL": 29.2, "Kr–C": 33.5, "Molière": 38.8}, "of_the_methods_but_Hartree–Fock": {"spread_in_%_of_r²SCAN's_distance": 2.7, "against_ZBL": "all stop the atoms closer together"}}, {"energy_eV": 10, "distance_Å": {"r²SCAN": 1.359, "LDA": 1.339, "PBE0": 1.359, "ωB97M-V": 1.357, "Hartree–Fock": 1.403, "MP2": 1.361, "CCSD(T)": 1.364, "ZBL": 1.5, "Kr–C": 1.578, "Molière": 1.673}, "formulas'_errors_in_%_of_r²SCAN's_distance": {"ZBL": 10.4, "Kr–C": 16.1, "Molière": 23.1}, "of_the_methods_but_Hartree–Fock": {"spread_in_%_of_r²SCAN's_distance": 1.9, "against_ZBL": "all stop the atoms closer together"}}, {"energy_eV": 30, "distance_Å": {"r²SCAN": 1.154, "LDA": 1.142, "PBE0": 1.154, "ωB97M-V": 1.153, "Hartree–Fock": 1.175, "MP2": 1.155, "CCSD(T)": 1.157, "ZBL": 1.161, "Kr–C": 1.226, "Molière": 1.324}, "formulas'_errors_in_%_of_r²SCAN's_distance": {"ZBL": 0.6, "Kr–C": 6.3, "Molière": 14.7}, "of_the_methods_but_Hartree–Fock": {"spread_in_%_of_r²SCAN's_distance": 1.3, "against_ZBL": "all stop the atoms closer together"}}, {"energy_eV": 100, "distance_Å": {"r²SCAN": 0.855, "LDA": 0.849, "PBE0": 0.855, "ωB97M-V": 0.855, "Hartree–Fock": 0.862, "MP2": 0.855, "CCSD(T)": 0.855, "ZBL": 0.84, "Kr–C": 0.887, "Molière": 0.966}, "formulas'_errors_in_%_of_r²SCAN's_distance": {"ZBL": -1.8, "Kr–C": 3.8, "Molière": 13.1}, "of_the_methods_but_Hartree–Fock": {"spread_in_%_of_r²SCAN's_distance": 0.7, "against_ZBL": "all stop the atoms farther apart"}}, {"energy_eV": 300, "distance_Å": {"r²SCAN": 0.615, "LDA": 0.613, "PBE0": 0.615, "ωB97M-V": 0.615, "Hartree–Fock": 0.617, "MP2": 0.615, "CCSD(T)": 0.615, "ZBL": 0.596, "Kr–C": 0.629, "Molière": 0.673}, "formulas'_errors_in_%_of_r²SCAN's_distance": {"ZBL": -3.1, "Kr–C": 2.3, "Molière": 9.4}, "of_the_methods_but_Hartree–Fock": {"spread_in_%_of_r²SCAN's_distance": 0.4, "against_ZBL": "all stop the atoms farther apart"}}, {"energy_eV": 1000, "distance_Å": {"r²SCAN": 0.4055, "LDA": 0.404, "PBE0": 0.4053, "ωB97M-V": 0.4055, "Hartree–Fock": 0.4067, "MP2": 0.4056, "CCSD(T)": 0.4057, "ZBL": 0.3842, "Kr–C": 0.4028, "Molière": 0.4107}, "formulas'_errors_in_%_of_r²SCAN's_distance": {"ZBL": -5.2, "Kr–C": -0.7, "Molière": 1.3}, "of_the_methods_but_Hartree–Fock": {"spread_in_%_of_r²SCAN's_distance": 0.4, "against_ZBL": "all stop the atoms farther apart"}}, {"energy_eV": 3000, "distance_Å": {"r²SCAN": 0.2448, "LDA": 0.2444, "PBE0": 0.2447, "ωB97M-V": 0.2448, "Hartree–Fock": 0.2451, "MP2": 0.2448, "CCSD(T)": 0.2448, "ZBL": 0.2389, "Kr–C": 0.2466, "Molière": 0.243}, "formulas'_errors_in_%_of_r²SCAN's_distance": {"ZBL": -2.4, "Kr–C": 0.7, "Molière": -0.7}, "of_the_methods_but_Hartree–Fock": {"spread_in_%_of_r²SCAN's_distance": 0.2, "against_ZBL": "all stop the atoms farther apart"}}]}, "momentum_transfer_cross_section": {"about": "The classical scattering integral of 1 − cos θ over the impact area, at that energy in the centre-of-mass frame, by our own quadrature. A calculated curve counts only where it's positive, so the pair's attraction is left out. The nuclear stopping is the energy that the moving atom loses to one at rest, integrated over the impact area, and so is that area times half its loss in a head-on collision. It's for the elements' mean masses, and leaves out electronic stopping.", "values": [{"energy_eV": 100, "area_Å²": {"r²SCAN": 2.88, "LDA": 2.84, "PBE0": 2.88, "ωB97M-V": 2.88, "Hartree–Fock": 2.94, "MP2": 2.88, "CCSD(T)": 2.89, "ZBL": 2.73, "Kr–C": 3.06, "Molière": 3.62}, "formulas'_errors_in_%_of_r²SCAN's_area": {"ZBL": -5.2, "Kr–C": 6.1, "Molière": 25.7}, "nuclear_stopping": {"Si on P": {"energy_in_the_laboratory_eV": 191, "eV_Å²": {"r²SCAN": 274.0, "ZBL": 260.0}}, "P on Si": {"energy_in_the_laboratory_eV": 210, "eV_Å²": {"r²SCAN": 302.0, "ZBL": 287.0}}}}, {"energy_eV": 300, "area_Å²": {"r²SCAN": 1.52, "LDA": 1.51, "PBE0": 1.52, "ωB97M-V": 1.52, "Hartree–Fock": 1.54, "MP2": 1.52, "CCSD(T)": 1.52, "ZBL": 1.43, "Kr–C": 1.6, "Molière": 1.88}, "formulas'_errors_in_%_of_r²SCAN's_area": {"ZBL": -5.8, "Kr–C": 5.2, "Molière": 23.3}, "nuclear_stopping": {"Si on P": {"energy_in_the_laboratory_eV": 572, "eV_Å²": {"r²SCAN": 434.0, "ZBL": 409.0}}, "P on Si": {"energy_in_the_laboratory_eV": 631, "eV_Å²": {"r²SCAN": 479.0, "ZBL": 451.0}}}}, {"energy_eV": 1000, "area_Å²": {"r²SCAN": 0.702, "LDA": 0.698, "PBE0": 0.702, "ωB97M-V": 0.702, "Hartree–Fock": 0.706, "MP2": 0.702, "CCSD(T)": 0.703, "ZBL": 0.632, "Kr–C": 0.7, "Molière": 0.764}, "formulas'_errors_in_%_of_r²SCAN's_area": {"ZBL": -10.1, "Kr–C": -0.3, "Molière": 8.8}, "nuclear_stopping": {"Si on P": {"energy_in_the_laboratory_eV": 1907, "eV_Å²": {"r²SCAN": 668.0, "ZBL": 601.0}}, "P on Si": {"energy_in_the_laboratory_eV": 2103, "eV_Å²": {"r²SCAN": 737.0, "ZBL": 663.0}}}}, {"energy_eV": 3000, "area_Å²": {"r²SCAN": 0.282, "LDA": 0.281, "PBE0": 0.282, "ωB97M-V": 0.282, "Hartree–Fock": 0.283, "MP2": 0.282, "CCSD(T)": 0.283, "ZBL": 0.264, "Kr–C": 0.286, "Molière": 0.288}, "formulas'_errors_in_%_of_r²SCAN's_area": {"ZBL": -6.7, "Kr–C": 1.2, "Molière": 1.9}, "nuclear_stopping": {"Si on P": {"energy_in_the_laboratory_eV": 5720, "eV_Å²": {"r²SCAN": 806.0, "ZBL": 752.0}}, "P on Si": {"energy_in_the_laboratory_eV": 6309, "eV_Å²": {"r²SCAN": 889.0, "ZBL": 829.0}}}}]}, "electronic_states": {"about": "In r²SCAN. The screening is the energy as a share of the bare nuclei's repulsion. The spin is the excess of electrons with one spin over those with the other, or 2S. Where S² is well over S(S + 1), the determinant mixes several spin states, and its spin needn't be the true ground state's. Other methods' spins are given where their lowest configuration's differs. A dipole is positive if the second atom's end is. The next configuration's energy is over the lowest's, and is given only where one that was run lies within 1 eV. It has to differ in its numbers of σ, π, δ or φ electrons, or of doubly filled orbitals.", "values": [{"distance_Å": 0.125, "screening": 0.441, "electrons": "14 σ, 12 π, 3 δ", "spin": 1, "S²": 0.75, "highest_filled_level_eV": -4.38, "dipole_D": 0.59, "starts_tried": 7}, {"distance_Å": 0.15, "screening": 0.388, "electrons": "14 σ, 12 π, 3 δ", "spin": 1, "S²": 0.75, "highest_filled_level_eV": -4.88, "dipole_D": 0.61, "starts_tried": 7}, {"distance_Å": 0.2, "screening": 0.302, "electrons": "14 σ, 12 π, 3 δ", "spin": 1, "S²": 0.75, "highest_filled_level_eV": -5.64, "dipole_D": 0.66, "starts_tried": 7}, {"distance_Å": 0.25, "screening": 0.237, "electrons": "14 σ, 12 π, 3 δ", "spin": 1, "S²": 0.75, "highest_filled_level_eV": -5.88, "dipole_D": 0.67, "starts_tried": 8}, {"distance_Å": 0.3, "screening": 0.191, "electrons": "14 σ, 12 π, 3 δ", "spin": 1, "S²": 1.36, "highest_filled_level_eV": -5.07, "dipole_D": 0.36, "spin_in_other_methods": {"PBE0": 3, "ωB97M-V": 3, "Hartree–Fock": 3, "MP2": 3, "CCSD(T)": 3}, "next_configuration_eV": 0.0, "starts_tried": 16}, {"distance_Å": 0.35, "screening": 0.159, "electrons": "15 σ, 12 π, 2 δ", "spin": 3, "S²": 3.76, "highest_filled_level_eV": -6.64, "dipole_D": 0.27, "starts_tried": 18}, {"distance_Å": 0.4, "screening": 0.136, "electrons": "15 σ, 12 π, 2 δ", "spin": 3, "S²": 3.76, "highest_filled_level_eV": -7.29, "dipole_D": 0.11, "starts_tried": 18}, {"distance_Å": 0.45, "screening": 0.116, "electrons": "17 σ, 12 π", "spin": 1, "S²": 0.75, "highest_filled_level_eV": -5.36, "dipole_D": -0.4, "next_configuration_eV": 0.94, "starts_tried": 13}, {"distance_Å": 0.5, "screening": 0.0949, "electrons": "17 σ, 12 π", "spin": 1, "S²": 0.75, "highest_filled_level_eV": -5.22, "dipole_D": -0.14, "starts_tried": 11}, {"distance_Å": 0.6, "screening": 0.0644, "electrons": "17 σ, 12 π", "spin": 1, "S²": 0.75, "highest_filled_level_eV": -4.83, "dipole_D": -0.13, "starts_tried": 7}, {"distance_Å": 0.7, "screening": 0.0454, "electrons": "17 σ, 12 π", "spin": 1, "S²": 0.76, "highest_filled_level_eV": -4.37, "dipole_D": -0.08, "starts_tried": 7}, {"distance_Å": 0.8, "screening": 0.0332, "electrons": "17 σ, 12 π", "spin": 1, "S²": 0.76, "highest_filled_level_eV": -3.99, "dipole_D": 0.0, "starts_tried": 6}, {"distance_Å": 0.9, "screening": 0.0248, "electrons": "17 σ, 12 π", "spin": 1, "S²": 0.76, "highest_filled_level_eV": -3.81, "dipole_D": 0.05, "starts_tried": 6}, {"distance_Å": 1.0, "screening": 0.0187, "electrons": "17 σ, 12 π", "spin": 1, "S²": 0.76, "highest_filled_level_eV": -3.91, "dipole_D": 0.03, "starts_tried": 6}, {"distance_Å": 1.1, "screening": 0.0138, "electrons": "17 σ, 12 π", "spin": 1, "S²": 0.76, "highest_filled_level_eV": -4.29, "dipole_D": -0.11, "starts_tried": 6}, {"distance_Å": 1.2, "screening": 0.00965, "electrons": "17 σ, 12 π", "spin": 1, "S²": 0.76, "highest_filled_level_eV": -4.87, "dipole_D": -0.33, "starts_tried": 13}, {"distance_Å": 1.3, "screening": 0.00621, "electrons": "17 σ, 12 π", "spin": 1, "S²": 0.76, "highest_filled_level_eV": -5.49, "dipole_D": -0.58, "starts_tried": 13}, {"distance_Å": 1.4, "screening": 0.00346, "electrons": "17 σ, 12 π", "spin": 1, "S²": 0.76, "highest_filled_level_eV": -6.01, "dipole_D": -0.8, "starts_tried": 10}, {"distance_Å": 1.5, "screening": 0.00136, "electrons": "17 σ, 12 π", "spin": 1, "S²": 0.76, "highest_filled_level_eV": -6.4, "dipole_D": -0.98, "starts_tried": 10}, {"distance_Å": 1.6, "screening": -0.000157, "electrons": "17 σ, 12 π", "spin": 1, "S²": 0.76, "highest_filled_level_eV": -6.7, "dipole_D": -1.11, "starts_tried": 10}, {"distance_Å": 1.8, "screening": -0.00188, "electrons": "17 σ, 12 π", "spin": 1, "S²": 0.76, "highest_filled_level_eV": -6.63, "dipole_D": -1.3, "next_configuration_eV": 0.64, "starts_tried": 12}]}, "convergence_with_the_basis": [{"distance_Å": 0.25, "r²SCAN_eV": {"double_zeta": 2895.4, "triple_zeta": 2867.3, "quadruple_zeta": 2865.5}, "triple_over_quadruple_in_%": 0.1}, {"distance_Å": 0.6, "r²SCAN_eV": {"double_zeta": 326.5, "triple_zeta": 324.8, "quadruple_zeta": 324.7}, "triple_over_quadruple_in_%": 0.0}, {"distance_Å": 1.2, "r²SCAN_eV": {"double_zeta": 24.63, "triple_zeta": 24.32, "quadruple_zeta": 24.3}, "triple_over_quadruple_in_%": 0.1}, {"distance_Å": 1.5, "r²SCAN_eV": {"double_zeta": 2.916, "triple_zeta": 2.746, "quadruple_zeta": 2.735}, "triple_over_quadruple_in_%": 0.4}], "against_VASP": {"about": "How close VASP's PAW files can come. These are other runs than those above: r²SCAN without spin and with Fermi smearing of 0.3 eV, for the pair and its atoms, so that both codes treat spin and occupations alike. The values are free energies. VASP had its PBE-made files, a cubic box of 11 Å and the stated cutoff. Its error is against PySCF with all electrons, and includes those of its frozen cores, its overlapping spheres, its cutoff and its box, and that of PySCF's basis. The box's reached 3.5% in tests with Cs, at 3 eV. VASP's error is given as a percentage only where the all-electron repulsion is over 3 eV. A null is a run that didn't converge or finish, as VASP's may not where its spheres overlap far.", "values": [{"distance_Å": 0.7, "all_electrons_eV": 195.0, "VASP_eV": {"Si and P at 400 eV": 162.4, "Si_sv_GW and P_h at 900 eV": 156.9}, "error_in_%": {"Si and P at 400 eV": -16.7, "Si_sv_GW and P_h at 900 eV": -19.6}}, {"distance_Å": 0.8, "all_electrons_eV": 124.1, "VASP_eV": {"Si and P at 400 eV": 116.1, "Si_sv_GW and P_h at 900 eV": 109.3}, "error_in_%": {"Si and P at 400 eV": -6.5, "Si_sv_GW and P_h at 900 eV": -12.0}}, {"distance_Å": 0.9, "all_electrons_eV": 82.07, "VASP_eV": {"Si and P at 400 eV": 82.32, "Si_sv_GW and P_h at 900 eV": 77.42}, "error_in_%": {"Si and P at 400 eV": 0.3, "Si_sv_GW and P_h at 900 eV": -5.7}}, {"distance_Å": 1.0, "all_electrons_eV": 55.15, "VASP_eV": {"Si and P at 400 eV": 57.28, "Si_sv_GW and P_h at 900 eV": 54.28}, "error_in_%": {"Si and P at 400 eV": 3.9, "Si_sv_GW and P_h at 900 eV": -1.6}}, {"distance_Å": 1.1, "all_electrons_eV": 36.52, "VASP_eV": {"Si and P at 400 eV": 38.07, "Si_sv_GW and P_h at 900 eV": 36.66}, "error_in_%": {"Si and P at 400 eV": 4.3, "Si_sv_GW and P_h at 900 eV": 0.4}}, {"distance_Å": 1.2, "all_electrons_eV": 22.96, "VASP_eV": {"Si and P at 400 eV": 23.49, "Si_sv_GW and P_h at 900 eV": 23.15}, "error_in_%": {"Si and P at 400 eV": 2.3, "Si_sv_GW and P_h at 900 eV": 0.8}}, {"distance_Å": 1.3, "all_electrons_eV": 13.09, "VASP_eV": {"Si and P at 400 eV": 13.03, "Si_sv_GW and P_h at 900 eV": 13.15}, "error_in_%": {"Si and P at 400 eV": -0.4, "Si_sv_GW and P_h at 900 eV": 0.5}}, {"distance_Å": 1.4, "all_electrons_eV": 6.113, "VASP_eV": {"Si and P at 400 eV": 5.9, "Si_sv_GW and P_h at 900 eV": 6.124}, "error_in_%": {"Si and P at 400 eV": -3.5, "Si_sv_GW and P_h at 900 eV": 0.2}}, {"distance_Å": 1.5, "all_electrons_eV": 1.393, "VASP_eV": {"Si and P at 400 eV": 1.207, "Si_sv_GW and P_h at 900 eV": 1.393}}, {"distance_Å": 1.6, "all_electrons_eV": -1.665, "VASP_eV": {"Si and P at 400 eV": -1.788, "Si_sv_GW and P_h at 900 eV": -1.666}}, {"distance_Å": 1.8, "all_electrons_eV": -4.667, "VASP_eV": {"Si and P at 400 eV": -4.714, "Si_sv_GW and P_h at 900 eV": -4.671}}]}, "run_times": ["a free atom's levels in PySCF, in r²SCAN and then Hartree–Fock, to choose its frozen core, 2 runs (1 atoms): 2 to 3 s each on 16 vCPUs (AMD EPYC).", "all-electron runs of a free atom in PySCF: a search of its configurations in r²SCAN, and then LDA, PBE0, ωB97M-V, Hartree–Fock, MP2 and CCSD(T), 2 runs (1 atoms): 8 to 12 s each on 16 vCPUs (AMD EPYC).", "all-electron runs of the pair at each distance in PySCF: a search of its configurations in r²SCAN, and then LDA, PBE0, ωB97M-V, Hartree–Fock, MP2 and CCSD(T) (2 atoms): 995 s on 16 vCPUs (AMD EPYC).", "a search of the pair's configurations, in all-electron Hartree–Fock in PySCF (2 atoms): 59 s on 16 vCPUs (Intel Xeon).", "all-electron r²SCAN single points without spin in PySCF, of the pair and its atoms (2 atoms): 31 s on 16 vCPUs (AMD EPYC)."]}